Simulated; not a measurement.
{"formula": "C21H14BrNO", "space_group": "P-1", "property": "orbital make-up of the electronic states", "method": {"name": "r²SCAN+rVV10, with Löwdin's projections of the states", "program": "our DFT code", "known_error": "In our tests on 61 crystals, our DFT code and VASP agreed within 0.05 eV on a centre and 1 point on a share nine times in ten, but another choice of orbitals often changes a share by 10 to 60% of itself, and typically moves a centre by 0.1 eV, or by 0.3 for an early metal's d and 0.7 for a metal's p."}, "notes": ["Our DFT code projects the states on free atoms' orbitals, made orthogonal by Löwdin's method, and our own script averages over energy, so counts and shares are approximate.", "A shell's centre is the mean energy of the middle 80% of its filled states, over all its element's atoms, and its marks are the means around their 10% and 90% points. Its count includes its share of the bonds, so a formally empty shell has one too.", "Energies are from the valence-band top, and states are counted down to −12 eV. A shell may have gaps between its marks, so its centre is a mean and needn't be a level. Weight in a distant band can pull a mark far out, and the centre too.", "The shares of the highest filled and the lowest empty state are means over any states that are degenerate with them. Those within 0.3 eV can differ, since a flatter band nearby can outweigh that state.", "The rest of the states lies in shells that aren't named, such as most elements' outer s, or in no orbital, as between the atoms.", "These states are calculated without spin–orbit coupling, which would split Br 4p."], "caution": "Some of these results are doubtful; see the notes after them.", "structure": {"cell": {"a": 7.223, "b": 9.257, "c": 12.693, "alpha": 95.81, "beta": 98.66, "gamma": 112.07}, "sites": [["C", "2i", 0.0021, 0.3946, 0.2929], ["C", "2i", 0.0165, 0.1316, 0.3757], ["C", "2i", 0.0637, 0.8835, 0.733], ["C", "2i", 0.071, 0.7519, 0.7759], ["C", "2i", 0.0858, 0.4113, 0.4013], ["C", "2i", 0.0914, 0.2788, 0.4415], ["C", "2i", 0.1539, 0.7647, 0.8899], ["C", "2i", 0.204, 0.8885, 0.9711], ["C", "2i", 0.2172, 0.3564, 0.9281], ["C", "2i", 0.2466, 0.6132, 0.0122], ["C", "2i", 0.2619, 0.4704, 0.019], ["C", "2i", 0.2817, 0.8779, 0.079], ["C", "2i", 0.298, 0.7388, 0.0996], ["C", "2i", 0.318, 0.8183, 0.295], ["C", "2i", 0.349, 0.0121, 0.1679], ["C", "2i", 0.3769, 0.7224, 0.2119], ["C", "2i", 0.376, 0.985, 0.2754], ["C", "2i", 0.396, 0.1673, 0.1493], ["C", "2i", 0.4493, 0.112, 0.3601], ["C", "2i", 0.4715, 0.2932, 0.2351], ["C", "2i", 0.4976, 0.2656, 0.3407], ["H", "2i", 0.0082, 0.5037, 0.7385], ["H", "2i", 0.0222, 0.0293, 0.408], ["H", "2i", 0.1196, 0.9992, 0.7831], ["H", "2i", 0.1434, 0.5254, 0.4534], ["H", "2i", 0.1802, 0.9926, 0.9528], ["H", "2i", 0.1521, 0.7652, 0.289], ["H", "2i", 0.3175, 0.5986, 0.2219], ["H", "2i", 0.3142, 0.4452, 0.0964], ["H", "2i", 0.3807, 0.1904, 0.067], ["H", "2i", 0.3898, 0.8166, 0.3768], ["H", "2i", 0.4451, 0.6361, 0.5925], ["H", "2i", 0.4567, 0.2376, 0.7754], ["H", "2i", 0.4674, 0.0898, 0.4426], ["H", "2i", 0.4835, 0.5862, 0.78], ["O", "2i", 0.1786, 0.6317, 0.9107], ["N", "2i", 0.1814, 0.2597, 0.8528], ["Br", "2i", 0.2038, 0.2976, 0.5902]], "relaxed_in": "r²SCAN+rVV10", "starting_structure": "a measured one from the Crystallography Open Database"}, "values": {"filled_shells": {"C 2p": {"electrons_per_atom": 2.7, "centre_eV": -5.4, "lower_mark_eV": -9.6, "upper_mark_eV": -1.8}, "H 1s": {"electrons_per_atom": 0.7, "centre_eV": -6.3, "lower_mark_eV": -10.2, "upper_mark_eV": -3.6}, "O 2p": {"electrons_per_atom": 3.8, "centre_eV": -6.05, "lower_mark_eV": -9.3, "upper_mark_eV": -2.7}, "N 2p": {"electrons_per_atom": 3.6, "centre_eV": -3.74, "lower_mark_eV": -5.0, "upper_mark_eV": -1.6}, "Br 4p": {"electrons_per_atom": 5.0, "centre_eV": -3.29, "lower_mark_eV": -6.4, "upper_mark_eV": -1.9}}, "shares_within_0.3_eV_of_the_valence_band_top_percent": {"C 2p": 79, "N 2p": 13, "O 2p": 4, "H 1s": 2, "Br 4p": 1, "the rest": 1}, "shares_within_0.3_eV_of_the_conduction_band_bottom_percent": {"C 2p": 83, "O 2p": 7, "N 2p": 4, "H 1s": 1, "Br 4p": 1, "the rest": 3}, "shares_of_the_highest_filled_state_percent": {"C 2p": 80, "N 2p": 13, "O 2p": 3, "H 1s": 2, "Br 4p": 1, "the rest": 1}, "shares_of_the_lowest_empty_state_percent": {"C 2p": 83, "O 2p": 9, "N 2p": 4, "H 1s": 1, "Br 4p": 1, "the rest": 3}}, "ground_state": {"method": "r²SCAN+rVV10", "program": "our DFT code", "energy_above_hull_meV_per_atom": 256, "magnetic_order": "none"}, "notes_on_the_results": {"notes": ["What a shell has below the lowest energy that is counted, as in the 2s bands of N, O and F, is left out, so its count can be short. That limit may run through a band here, so the marks and centres of H 1s may depend on it.", "The remaining notes are on the crystal's structure and ground state.", "In our tests on crystals of molecules, so narrow a gap in r²SCAN+rVV10 was typically 25 to 40% narrower than HSE06's, which may itself be too narrow."]}, "run_times": {"this_property": ["Our DFT code, r²SCAN+rVV10 single point with density of states (76 atoms, 36 k-points, 315-point k-mesh for the density of states): 9.1 min on 16 vCPUs (Intel Xeon)."]}}